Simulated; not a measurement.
{"formula": "Ba2RuH6", "space_group": "Fm-3m", "property": "Seebeck coefficient against doping and temperature", "of": {"carriers": "holes"}, "method": {"name": "Boltzmann equation at a constant relaxation time, on HSE06's bands with spin–orbit coupling, as our own script fitted them to its levels and r²SCAN's", "program": "The DFT code and BoltzTraP2 26.3.1", "known_error": "In our only tests with gaps over 1 eV in r²SCAN, on three oxides and TiCoSb, whose gaps reach 2.2 eV, it fell short of all 14 measured coefficients, typically by a third."}, "notes": ["BoltzTraP2 interpolated the bands from 113 k-points that symmetry leaves distinct, and misses further points near the edges by about 1 meV.", "Each mass is that of one parabolic band with as many holes and the same conductivity or Seebeck coefficient.", "While one sign of carrier conducts, the coefficient depends on how the relaxation time changes with energy, and not on its length. The second set of values has scattering in proportion to the density of states, which in doped crystals missed measurements by more, nearly always falling short, and sometimes had the wrong sign.", "Doping only moves the Fermi level in the static crystal's bands, which is crude at 10²¹ per cm³. Phonon drag and polarons are left out, and whether the crystal can be so doped or so heated isn't calculated.", "The remaining notes are on the crystal's structure and ground state.", "The gap in r²SCAN is typically 20 to 30% too narrow, by our tests."], "caution": "Some of these results are doubtful; see the notes after them.", "structure": {"cell": {"a": 8.031}, "sites": [["Ba", "8c", 0.25, 0.25, 0.25], ["Ru", "4a", 0, 0, 0], ["H", "24e", 0.2151, 0, 0]], "relaxed_in": "r²SCAN", "starting_structure": "a calculated one from the Materials Project"}, "values": {"net_doping_per_cm3": [1e+18, 1e+19, 1e+20, 1e+21], "seebeck_coefficient_microvolt_per_K": {"300 K": [732, 534, 338, 159], "600 K": [837, 638, 441, 249], "900 K": [887, 689, 491, 295]}, "seebeck_coefficient_with_scattering_by_density_of_states_microvolt_per_K": {"300 K": [663, 465, 270, 93], "600 K": [769, 571, 374, 185], "900 K": [838, 640, 442, 250]}, "conductivity_over_relaxation_time_1e18_per_ohm_m_s": {"300 K": [0.0036, 0.036, 0.36, 3.2], "600 K": [0.0024, 0.024, 0.24, 2.3], "900 K": [0.0019, 0.018, 0.18, 1.8]}, "fermi_level_below_the_valence_band_top_eV": {"300 K": [-0.16, -0.1, -0.04, 0.04], "600 K": [-0.38, -0.26, -0.14, -0.02], "900 K": [-0.63, -0.46, -0.28, -0.09]}, "conductivity_mass_in_electron_masses": {"300 K": [7.7, 7.8, 7.8, 8.8], "600 K": [12, 12, 12, 13], "900 K": [15, 15, 15, 16]}, "seebeck_mass_in_electron_masses": {"300 K": [6.4, 6.4, 6.4, 6.6], "600 K": [7.1, 7.1, 7.1, 7.3], "900 K": [7.0, 7.0, 7.0, 7.0]}, "highest_power_factor_over_relaxation_time_1e10_W_per_m_K2_s": {"300 K": 8.1, "600 K": 14, "900 K": 15}, "doping_at_that_power_factor_per_cm3": {"300 K": 1e+21, "600 K": 1e+21, "900 K": 1e+21}, "seebeck_coefficient_at_that_power_factor_microvolt_per_K": {"300 K": 159, "600 K": 249, "900 K": 295}, "gap_of_these_bands_eV": 3.13}, "ground_state": {"method": "r²SCAN", "program": "dft", "energy_above_hull_meV_per_atom": 0, "magnetic_order": "none"}, "notes_on_the_results": {"notes": ["The holes are so heavy that they may hop rather than move in bands, which the calculation assumes.", "The bands are r²SCAN's, corrected by a fit to HSE06's own levels at 56 k-points. Near the edges the fit misses a point that is left out of it by about 2 meV, on average.", "The bands have a gap of 3.13 eV, against a gap of 2.10 eV in r²SCAN with spin–orbit coupling.", "Within 0.3 eV of their top, the valence bands have maxima at Γ (one valley) and at Γ (one valley, shared by 2 bands, 0.12 eV lower).", "The highest power factor is sought among the dopings of 10¹⁷ to 10²¹ per cm³ that give the coefficient the carriers' own sign, and leave the Fermi level within 0.5 eV of the gap. At 300, 600 and 900 K it is still rising at one of those limits."]}, "run_times": {"this_property": ["r²SCAN+SOC single point with band energies, 3 runs (9 atoms, 4×4×4 k-mesh): from 8 s (bands at 8 k-points) to 17 s (bands at 22 k-points) on 4 vCPUs, summing to 35 s.", "r²SCAN+SOC single point with band energies, 2 runs (9 atoms, 4×4×4 k-mesh): 8 s (bands at 41 k-points) and 9 s (bands at 70 k-points) on 16 vCPUs (AMD EPYC).", "Gaussian-process model of a hybrid's correction to the bands, 3 runs: 1 to 2 s each on 4 vCPUs (AMD EPYC), summing to 4 s.", "HSE06+SOC single point with band energies, 2 runs (9 atoms, 4×4×4 k-mesh, light settings): 36 s (bands at 28 k-points) and 42 s (bands at 20 k-points) on 16 vCPUs (AMD EPYC).", "BoltzTraP2, band interpolation and Boltzmann transport (9 atoms, 5 bands, 113 irreducible k-points): 7 s on 4 vCPUs (AMD EPYC).", "BoltzTraP2, band interpolation and search for valleys (9 atoms, 5 bands, 113 irreducible k-points): 4 s on 4 vCPUs (AMD EPYC).", "Together these used 29 vCPU-minutes."]}}